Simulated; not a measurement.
{"formula": "Mn3V(PO4)6", "space_group": "R3", "property": "surface energy and work function", "of": {"face": "(1 0 -1 1)", "terminations": ["O (out of PO), with Mn at 0.74 Å, P (out of PO) at 1.41 Å and O at 1.60 Å beneath it as cut", "O (out of PO), with O at 0.79 Å, P (out of PO) at 1.39 Å and 2 O at 1.54 Å beneath it as cut"]}, "method": {"name": "r²SCAN on a slab", "program": "dft", "known_error": "In our r²SCAN tests on four faces of Fe and Ni, work functions were 0.25 to 1.0 eV too low, and Fe's mean surface energy matched measurement; other magnets' are untested."}, "notes": ["The slab was started in the crystal's magnetic order, and no other was tried at the face.", "The surface stress is rough: in our test on one face of a metal, it went from 0.8 to 1.9 N/m with the mesh and the thickness.", "The moments are sizes, for each element's outermost atoms, however deep those lie. Each is within a sphere whose radius is about 0.4 of its atom's shortest bond, so a change in that bond at the face changes the value by that alone.", "The cut isn't flat, but goes round some atoms.", "The cut breaks 9.8 Mn–O (1.86 to 1.89 Å) bonds per nm², for the two new faces together.", "The slab's two sides differ, so its energy and stress are their means, and any pair of numbers is in the order of the terminations.", "In r²SCAN+U (U = 1.7 eV on Mn and 1 eV on V) the crystal is a metal. Here it's relaxed and cut without the U, which our slabs keep only for closed shells, or for magnets with a clear gap. The slab's d or f electrons may still have settled in other orbitals than the crystal's, which isn't checked directly.", "The slab's atoms weren't shaken in DFT, so any distortion that orders the orbitals at the face may have been missed. In our tests with a U on six faces whose ions have a choice of orbitals, shaking lowered two surface energies, by 12 and 23%.", "The slab is bare and stoichiometric. A learned potential (PET-OMat) chose its cut and starting positions, from which r²SCAN relaxed it, with its middle held. A reconstruction may have been missed, and no other thickness was tried.", "The remaining notes are on the crystal's structure and ground state.", "Without a U, r²SCAN can turn an insulating oxide or halide with moments into a metal.", "r²SCAN can give a metal moments that are too large, or that the real one lacks, and can choose the wrong order."], "caution": "Some of these results are doubtful; see the notes after them.", "structure": {"cell": {"a": 8.127, "c": 21.373}, "sites": [["Mn", "3a", 0, 0, 0], ["Mn", "3a", 0, 0, 0.2143], ["Mn", "3a", 0, 0, 0.5065], ["V", "3a", 0, 0, 0.7213], ["P", "9b", 0.0021, 0.2855, 0.6087], ["P", "9b", 0.0024, 0.7212, 0.111], ["O", "9b", 0.0072, 0.8145, 0.0488], ["O", "9b", 0.0256, 0.1936, 0.9474], ["O", "9b", 0.0816, 0.2158, 0.5561], ["O", "9b", 0.0863, 0.2199, 0.2642], ["O", "9b", 0.1478, 0.48, 0.3368], ["O", "9b", 0.1596, 0.6851, 0.4373], ["O", "9b", 0.198, 0.7462, 0.8309], ["O", "9b", 0.2014, 0.7542, 0.1231]], "relaxed_in": "r²SCAN", "starting_structure": "a calculated one from the Alexandria database", "slab": {"atoms": 68, "thickness_A": 13.4, "surface_cell": {"a": 8.13, "b": 8.53, "gamma": 61.6}}}, "values": {"mean_surface_energy_J_per_m2": 1.17, "work_function_eV": [7.81, 9.03], "mean_tensile_surface_stress_averaged_over_directions_N_per_m": -0.3, "outer_atoms_move_out_from_slab_middle_A": [{"O": -0.11}, {"O": 0.06}], "moment_within_spheres_of_topmost_atoms_μB": [{"Mn": 3.11}, {"Mn": 2.42}], "their_moment_within_spheres_in_the_crystal_μB": [{"Mn": 2.44}, {"Mn": 2.46}]}, "ground_state": {"method": "r²SCAN", "program": "dft", "energy_above_hull_meV_per_atom": 56, "magnetic_order": "ferrimagnetic", "kind_of_order_is_decided_in_this_method": false}, "notes_on_the_results": {"notes": ["The work function lies outside the usual range, so it may be wrong.", "Relaxing moves O atoms by up to 1.3 Å, so the values are of a face that has rearranged, and may no longer end as it was cut.", "Another cut of this face gives 1.06 J/m², as the mean of its two sides.", "The remaining notes are on the crystal's structure and ground state.", "The magnetic order is undecided, since the lowest states are too close to rank with confidence.", "The ground state's Fermi level lies less than 0.1 eV below a gap of about 1.8 eV, with 1 hole between them for every 34 atoms. A functional without exact exchange, or a high symmetry, can spread out a carrier that the real crystal traps."]}, "run_times": {"this_property": ["The learned potential PET-OMat, first guess at the structure, which DFT may not use (34 atoms): 19 s on 4 vCPUs (AMD EPYC).", "The learned potential PET-OMat, screening and relaxations of candidate slabs, 4 runs: from 2.9 min (at most 96 atoms, 1 face) to 17 min (at most 200 atoms, 11 faces) on 16 vCPUs (AMD EPYC), summing to 28 min.", "r²SCAN relaxation in a fixed cell, 4 runs (68 atoms, 25 k-points, spin-polarised, cell with vacuum): from 4.3 min (10 steps) to 18 min (24 steps) on 16 vCPUs, summing to 48 min.", "r²SCAN single point, 7 runs (spin-polarised): from 2.7 min to 8.5 min (both of those: 68 atoms, 49 k-points, cell with vacuum) on 16 vCPUs, summing to 44 min.", "r²SCAN single point with band energies (68 atoms, 49 k-points, bands at 20 k-points, spin-polarised, cell with vacuum): 4.7 min on 16 vCPUs (AMD EPYC).", "Together these used 33 vCPU-hours.", "These runs were for 4 cuts of its faces together."]}}